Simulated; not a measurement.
{"formula": "Ca3Si9B36C", "space_group": "R3m", "property": "spin–orbit splittings at the band edges", "method": {"name": "r²SCAN with spin–orbit coupling", "program": "dft", "known_error": "In our tests on 11 semiconductors with no atom heavier than tellurium, r²SCAN's split-off energies were typically 5% under the measured ones (in Carrier and Wei, arXiv:cond-mat/0403409), while its gaps are usually too narrow, and its spin splittings have had only one test against measurement (Sakano et al., arXiv:1205.3005)."}, "notes": ["The bands, and so the gap, were made self-consistent with spin–orbit coupling, with no atom moved.", "Coordinates of k are in the reciprocal axes of the conventional cell.", "The remaining notes are on the crystal's structure and ground state.", "The gap in r²SCAN is typically 20 to 30% too narrow, by our tests."], "values": {"r²SCAN_gap_without_the_coupling_eV": 1.87, "r²SCAN_gap_with_the_coupling_eV": 1.87, "valence_top_at": "zone-boundary point k = (0.5, 0, 0.5)", "conduction_bottom_at": "Γ", "valence_spin_splitting_meV": 0, "valence_spin_splitting_coefficient_α_eV_Å": "under 0.05", "conduction_spin_splitting_meV": 0, "conduction_spin_splitting_coefficient_α_eV_Å": "under 0.05"}, "structure": {"cell": {"a": 10.146, "c": 16.558}, "sites": [["Ca", "9b", 0.1661, 0.8339, 0], ["Si", "3a", 0, 0, 0.0945], ["Si", "3a", 0, 0, 0.2364], ["Si", "3a", 0, 0, 0.7116], ["Si", "9b", 0.1325, 0.8675, 0.2728], ["Si", "9b", 0.1999, 0.8001, 0.7288], ["B", "9b", 0.0858, 0.9142, 0.5632], ["B", "9b", 0.1432, 0.8568, 0.3982], ["B", "9b", 0.1855, 0.8145, 0.6034], ["B", "9b", 0.2366, 0.7634, 0.4367], ["B", "18c", 0.0007, 0.1783, 0.8642], ["B", "18c", 0.0069, 0.2952, 0.5518], ["B", "18c", 0.0393, 0.3631, 0.4505], ["B", "18c", 0.1603, 0.4908, 0.1356], ["C", "3a", 0, 0, 0.6006]], "relaxed_in": "r²SCAN", "starting_structure": "a guess, made by putting other elements into another crystal's structure, and relaxing or resizing it with learned potentials"}, "ground_state": {"method": "r²SCAN", "program": "dft", "energy_above_hull_meV_per_atom": 0, "magnetic_order": "none"}, "notes_on_the_results": {"notes": ["Without the coupling, neither edge is a threefold level that lies clear of the other bands, so no split-off energy is given.", "Spins at the valence edge: the band's two branches lie within 1 meV of each other. Near the zone-boundary point k = (0.5, 0, 0.5) they have no splitting that is linear in k, or one with a coefficient under 0.05 eV Å.", "Spins at the conduction edge: the band's two branches lie within 1 meV of each other. Near Γ they have no splitting that is linear in k, or one with a coefficient under 0.05 eV Å."]}, "run_times": {"this_property": ["r²SCAN+SOC single point with band energies (49 atoms, 3×3×3 k-mesh, with a search for the band edges over many further k-points): 1.8 min on 16 vCPUs (AMD EPYC)."]}}